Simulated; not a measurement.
{"material": "amorphous Sb₂₅Se₄₄S₃₁", "family": "infrared chalcogenide glasses", "design": {"base": "Se", "second": "S", "second_percent": 31, "third": "Sb", "third_percent": 25, "fourth": null, "fourth_percent": 0}, "nominal_atomic_percent": {"S": 31.0, "Sb": 25.0, "Se": 44.0}, "method": "A learned potential (a NEP) made 4 melts of about 100 atoms at 1400 K. The DFT code then cooled them on r²SCAN+rVV10's own forces, from 1200 to 300 K at 14 K/ps under 0.3 GPa, at Γ, with large-core PAW datasets, a cutoff of 300 eV, a smearing of 0.15 eV, steps of 7 fs and a loose convergence of the electrons. It then relaxed the atoms and the volume at 0 K, with its usual datasets. The load was chosen to bring six trial glasses near their measured densities when a learned potential cooled them. So fast a quench leaves more disorder than a real glass has, and the composition may really crystallise or unmix. The DFT code calculated the cells in r²SCAN+rVV10 at Γ, without spin. A cell counts as relaxed if no force is over 0.15 eV/Å. A learned potential proposes how the ions follow a strain or a field, and directions in which it slides are pinned. That can leave one cell's modulus a fifth too high. The moduli are Voigt's averages, an upper bound. Neighbours are counted within 0.4 Å of the sum of their covalent radii but not across four-membered rings, and their means are over the atoms. The mean bond length averages each kind of bond's median. The formation energy is from the elements' crystals, in the same build and at the same cutoff but on their own k-meshes, with no correction. The electrons' responses are plain r²SCAN's. ε∞ and the Born charges are by perturbation theory, on a shifted 2×2×2 mesh. The spectrum is the DFT code's, of independent electrons on a 2×2×2 mesh, with the empty bands raised by HSE06's shift. Tauc's line is fitted where α is 100,000 to 400,000 per cm. The index is at 1550 nm, from that spectrum alone. The index leaves out the defects' absorption, below the Tauc gap or under 0.25 eV in r²SCAN. From that cut up to the foot of the range of Tauc's fit, or to 0.2 eV above the cut if that is higher, ε₂ is capped by a curve of Tauc's form, (1 − cut/E)², which is scaled to meet the spectrum there, so that ε₂ falls to zero with no step. That shape is a choice. The index's standard error holds the cut and the cap still. A nearly gapless cell's index can be a fifth from the others'. In plain r²SCAN the mean gap of the cells is 1.35 eV at Γ, but 1.26 eV on the spectrum's mesh, so a gap at Γ can overstate a cell's band gap.", "check_against_measurements": "None of these values has been checked against measurements.", "density_g_per_cm3": {"mean": 4.207, "standard_error": 0.023, "cells": 4}, "youngs_modulus_gpa": null, "refractive_index": {"mean": 2.753, "standard_error": 0.015, "cells": 4}, "static_dielectric_constant": {"mean": 14.388, "standard_error": 0.757, "cells": 4}, "tauc_gap_ev": {"mean": 1.645, "standard_error": 0.017, "cells": 4}, "mean_coordination": {"mean": 2.305, "standard_error": 0.023, "cells": 4}, "mean_bond_length_angstrom": {"mean": 2.462, "standard_error": 0.003, "cells": 4}, "formation_energy_ev_per_atom": {"mean": -0.083, "standard_error": 0.004, "cells": 4}, "reuss_lower_bound_on_youngs_modulus_gpa": null, "neighbours": {"S": {"S": {"number": 0.339, "median_distance_angstrom": 2.048}, "Sb": {"number": 1.226, "median_distance_angstrom": 2.486}, "Se": {"number": 0.468, "median_distance_angstrom": 2.215}}, "Sb": {"S": {"number": 1.52, "median_distance_angstrom": 2.486}, "Se": {"number": 1.58, "median_distance_angstrom": 2.628}}, "Se": {"S": {"number": 0.33, "median_distance_angstrom": 2.215}, "Sb": {"number": 0.898, "median_distance_angstrom": 2.628}, "Se": {"number": 0.818, "median_distance_angstrom": 2.366}}}, "spectrum": {"note": "Near and below the gap it includes the defect states that so fast a quench leaves. There one cell's transition can dominate, and so coarse a mesh can exaggerate it.", "photon_energy_ev": [0.6, 1.1, 1.6, 2.1, 2.6, 3.1, 3.6, 4.1, 4.6], "epsilon_2": [0.0, 0.0, 0.006, 1.497, 4.85, 7.643, 9.324, 9.872, 9.612]}, "each_cells_hse06_gap_between_levels_at_gamma_ev": [1.879, 1.989, 1.747, 1.689], "hse06_shift_of_the_spectrum_ev": 0.509, "each_cells_refractive_index": [2.748, 2.782, 2.712, 2.77], "notes_on_the_results": {"why_null": "Values of youngs_modulus_gpa and reuss_lower_bound_on_youngs_modulus_gpa that aren't known to be sound are left out.", "remarks": ["HSE06's highest filled and lowest empty levels at Γ may be a defect's.", "HSE06's shift is how much further apart it puts the six levels on each side of the gap, on average, than r²SCAN does.", "Tauc's line is fitted to the cells' mean r²SCAN spectrum of independent electrons, raised by HSE06's shift, where α is 100,000 to 400,000 cm⁻¹.", "The cells that have a spectrum have a mean density of 4.207 g/cm³.", "The index depends on the place and the shape of its cut. With a linear ramp from 0.2 eV below the cut to 0.2 eV above it, in place of the cap, it would be 2.753."]}, "run_times": ["melt and quench on a learned NEP in LAMMPS, and an anneal on PET-MAD-S 1.6, of which only 4 hot melts are used here, 6 runs (97 to 103 atoms): 915 to 1,044 s each on 4 vCPUs (AMD EPYC, Intel Xeon).", "r²SCAN+rVV10 dynamics in the DFT code, for one of a quench's four stages, 16 runs (97 to 103 atoms): 238 to 425 s each on one H100.", "r²SCAN+rVV10 relaxation, 4 runs (97 to 103 atoms): 343 to 368 s each on 8 vCPUs (Intel Xeon).", "r²SCAN optical spectrum and HSE06 levels in the DFT code, 4 runs (97 to 103 atoms): 138 to 670 s each on 16 vCPUs (AMD EPYC, Intel Xeon).", "r²SCAN+rVV10 elastic constants in the DFT code, with the ions' moves proposed by the learned potential PET-MAD-S 1.6, 4 runs (97 to 103 atoms): 244 to 419 s each on 16 vCPUs (AMD EPYC, Intel Xeon).", "r²SCAN response to a field in the DFT code, 4 runs (97 to 103 atoms): 18 to 25 s each on one H100.", "r²SCAN+rVV10 force constants in the DFT code, along moves proposed by the learned potential PET-MAD-S 1.6, 4 runs (97 to 103 atoms): 181 to 238 s each on 16 vCPUs (AMD EPYC)."]}